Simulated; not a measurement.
{"formula": "PtCu9Au2", "space_group": "P4/mmm", "property": "Bader charges", "method": {"name": "r²SCAN, with Bader's analysis of the density", "program": "our DFT code", "known_error": "In our tests on over 100 crystals, our DFT code's and VASP's mean charges of an element differed by 0.01 e in the median, and by about 0.3 e at most, in perchlorates, where our DFT code's match a calculation with all the electrons."}, "notes": ["A Bader charge is not an oxidation state: in a salt it's usually smaller, and in an alloy it also counts how the atoms share the space.", "Our own script averages the atoms' charges, and gives any maximum of the density on a bond between two like atoms of a non-metal or metalloid to those atoms.", "Electrons between the atoms, as in an electride, count as an atom's unless the density has a maximum there.", "The values leave out spin–orbit coupling."], "structure": {"cell": {"a": 3.718, "c": 11.139}, "sites": [["Pt", "1a", 0, 0, 0], ["Cu", "1c", 0.5, 0.5, 0], ["Cu", "2e", 0, 0.5, 0.5], ["Cu", "2h", 0.5, 0.5, 0.3311], ["Cu", "4i", 0, 0.5, 0.1626], ["Au", "2g", 0, 0, 0.3314]], "relaxed_in": "r²SCAN", "starting_structure": "a calculated one from the Alexandria database"}, "values": {"mean_charges_e": {"Pt": -0.7, "Cu": 0.21, "Au": -0.57}, "mean_basin_volumes_Å3": {"Pt": 17.8, "Cu": 11.1, "Au": 18.0}}, "ground_state": {"method": "r²SCAN", "program": "our DFT code", "energy_above_hull_meV_per_atom": 0, "magnetic_order": "none"}, "run_times": {"this_property": ["Our DFT code, r²SCAN single point with Bader charges (12 atoms, 588 k-points): 66 s on 4 vCPUs (AMD EPYC)."]}}